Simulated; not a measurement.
{"formula": "MnPtGa", "space_group": "P-6m2", "property": "magnetic ground state among collinear orders", "method": {"name": "r²SCAN", "program": "dft", "known_error": "On metals of V to Ni other than oxides and halides in our tests, it told rightly whether a magnet has a net moment or is an antiferromagnet in 82 of 96, made strong magnets' net moments 14% too large on average, and gave moments to 13 of 22 that have no magnetic order. Its competing phases and elements may have used any of our builds. Put on one zero, their energies agreed within 0.13 meV per atom in nine of ten, but about one magnetic run in fifty ended in another state."}, "notes": ["The moments are spins alone, and a site's is that within a sphere whose radius is about 0.4 of its atom's shortest bond.", "The values with spin–orbit coupling rest on a further run, with no atom moved and the spins started along c. All the others leave it out.", "Moments that are too large can reverse the polarisation's sign, as they do in iron.", "In our tests r²SCAN made most magnetic metals' net moments too large, a few by over half. A weak moment can be several times too large, and even a large one may not be real.", "r²SCAN's large moments on Mn made several metals' volumes over 5% too large in our tests."], "caution": "Some of these results are doubtful; see the notes after them.", "structure": {"cell": {"a": 4.298, "c": 2.861}, "sites": [["Mn", "1a", 0, 0, 0], ["Pt", "1d", "1/3", "2/3", 0.5], ["Ga", "1f", "2/3", "1/3", 0.5]], "relaxed_in": "r²SCAN", "starting_structure": "a calculated one from the Alexandria database"}, "values": {"magnetic_order": "ferromagnetic", "kind_of_order_is_decided_in_this_method": true, "net_moment_μB_per_formula_unit": 4.17, "magnetisation_T": 1.06, "site_moments_μB": {"Mn": 4.09, "Pt": 0.18, "Ga": -0.06}, "spin_polarisation_at_fermi_level_percent": -20, "with_spin_orbit": {"sizes_of_spin_moments_μB": {"Mn": 4.08, "Pt": 0.18}, "net_spin_moment_μB_per_formula_unit": 4.16}, "without_it_on_the_same_k_points": {"sizes_of_spin_moments_μB": {"Mn": 4.09, "Pt": 0.18}, "net_spin_moment_μB_per_formula_unit": 4.17}, "list_of_orders": [{"order": "parallel spins", "energy_meV_per_magnetic_atom": 0}, {"order": "spins opposed in half of the Mn–Mn pairs at 2.86 Å and none at 4.30 Å", "energy_meV_per_magnetic_atom": 35}, {"order": "spins opposed in all of the Mn–Mn pairs at 2.86 Å and none at 4.30 Å", "energy_meV_per_magnetic_atom": 71}, {"order": "spins opposed in all of the Mn–Mn pairs at 2.86 Å and 2/3 at 4.30 Å", "energy_meV_per_magnetic_atom": 91}]}, "measured": ["Measured on MnPtGa (Ni2In type, P63/mmc): saturation moment per atom 1.05 μB (powder, magnetometry).", "Measured on MnPtGa (Ni2In type, P63/mmc): saturation moment per atom 0.8767 μB (powder, 4 K, VSM magnetometry).", "Measured on MnGaPt (P63/mmc): saturation moment per atom 1.1 μB (single crystal, 2 K, SQUID-VSM magnetometry)."], "ground_state": {"method": "r²SCAN", "program": "dft", "energy_above_hull_meV_per_atom": 73}, "notes_on_the_results": {"notes": ["By their coarse meshes of k-points, the list's energies can be several meV off.", "The polarisation is averaged over about 0.1 eV, and is negative since it favours the minority spin.", "The crystal lies 73 meV per atom above another structure of this formula, a measured one (COD 1523336) in space group P6_3/mmc.", "This is the lowest state found from six collinear starts. The list's distances and energies, per Mn, are from rougher runs with fewer k-points, on the structure relaxed from parallel spins. With the two compared states relaxed and with the full k-points, the best other state of short period (spins opposed in all of the pairs at 2.86 Å and none at 4.30 Å) lies 58 meV per Mn higher. An order that turns over less often, as with two layers up and two down, or unevenly, as with one spin in four, lies closer to parallel spins, at +33 meV per Mn with the full k-points, but isn't counted as the best other state. The list leaves out further states, from +103 up."]}}